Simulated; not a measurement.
{"film": "amorphous In–Ga oxide (In:Ga = 1:2)", "defect": "one H in an oxygen vacancy", "method": "Plane-wave PAW DFT in VASP 6.6.1, with the potentials In_d, Ga_d_GW, Zn, O and H, at 450 eV, in a periodic amorphous cell of about 72 metal atoms, made self-consistent at the one k-point (¼, ¼, ¼). Each run begins with a rough one in PBEsol, which in a charged cell gives a BRMIX warning, as it starts from neutral atoms. Every run is a single point at a structure that r²SCAN relaxed in our DFT code, in a cell that a learned potential had quenched. A defect's structure is a minimum from a search about one site. It needn't be the lowest there, nor its charge the stable one. The cell has one defect for about 100 O, and a uniform background cancels any charge. Its O are matched to the perfect film's by the least movement, which also names any vacant site, and a distance from the defect is from the nearest of that site and its H. r²SCAN and LAK are meta-GGAs, and HSE06 is a screened hybrid. A shift is a core electron's binding energy, as XPS sees it, less its element's mean in the perfect cell. An initial-state shift has no hole, and is that of the depth of r²SCAN's 1s level, for the metals too. A shift with the hole comes from the cost in total energy of taking an electron from one atom's O 1s, In 3d, Ga 2p or Zn 2p shell and out of the cell, while the valence electrons relax, without spin, and the atoms and the other core electrons are held. That cost less the 1s level's depth is set against its mean over eight O, or two atoms of that metal, drawn at random from the perfect cell, and the difference is added to the initial-state shift. A defect's cell is aligned with the perfect one on the levels of the half of the atoms that lie furthest from the defect. The atoms described are any hydroxyl's O, the nearest metal to any H on metal and, where electrons are trapped, the nearby metal or pair of metals whose spheres gain most s electrons in r²SCAN. Beside an H, those must also match the metals that hold the electrons in our DFT code. If that leaves no O or no metal, the most changed one is added, which is that within 4 Å whose 1s level the defect moves most, up or down. In, Ga and Zn count as bonded to O within 2.65, 2.35 and 2.5 Å, and to H within 2.45, 2.2 and 2.25, and H to O within 1.3.", "film's_making": "The film is modelled by 8 cubic, periodic and stoichiometric cells of 180 atoms, with no surface and no hydrogen of their own. A learned potential cooled each from a melt, at 10 K/ps from 1,900 to 700 K, at no pressure. r²SCAN relaxed the cells to zero pressure, though a cube keeps a shear stress of about 1 GPa, and aged them: it put a vacancy (neutral, and +2) or a proton at each O, or a hydride beside each metal atom, relaxed, undid that and relaxed again, and kept any form that was over 0.04 eV lower with no O–O or metal–metal bond. A wider search can still find lower ones. A sputtered or ALD film isn't made so, and its structure may differ.", "known_errors": "An initial-state shift can have the wrong sign beside a defect: in our first 450 or so defects, r²SCAN's hole added 0.4 to 1.0 eV at a hydroxyl, and took 0.3 to 1.0 eV from a metal with trapped electrons, 0.2 ± 0.1 from a hydride's metal and 0.1 ± 0.2 from an O beside a vacancy. Beside a charged defect that was alone, with no free carriers, the shifts would be roughly 0.2 eV higher for each positive charge and lower for each negative one, which can be 100% of them, and that isn't added. The few drawn atoms leave the zero of the shifts with a hole unsure by about 0.04 eV, or 8% of a shift of 0.5 eV. In five defects' cells, a cutoff of 600 eV or four k-points moved r²SCAN's shifts by at most 0.01 eV, or 2% of their mean size. Between gases, such shifts were within about 5% of those of PySCF with all electrons, though each metal had only two or three gases. No larger cell was tried, and no second code has repeated a film.", "lab_check": "Against hydroxyls' measured O 1s shifts in eight crystalline hydroxides and oxyhydroxides, r²SCAN's were 14% (0.16 eV) off on average, mostly too small, which passes our bar of 25%. LAK's and HSE06's were 12% off. In amorphous InGaZnO₄, ZnGa₂O₄ and ZnAl₂O₄, seven separations of O 1s from a metal's line, less the same in that metal's own oxide, were 92% (0.23 eV) off in r²SCAN, which misses that bar, though the sources themselves scatter by 0.1 to 0.3 eV. The shifts of metal–metal bonds in GaSe and InSe had the right sign and were 33% too small, but are too few for a test. No shift at a vacancy or a hydride was checked.", "series": "XPS shifts: single H atoms in oxygen vacancies in amorphous In–Ga oxide (In:Ga = 1:2)", "cell": {"name": "cell 6, site 135", "atoms_with_no_defect": "In24 Ga48 O108", "side_Å": 13.07, "film's_density_g/cm³": 5.82}, "charge": "−1", "hydrogen_is": "H on metal", "metals_about_the_vacant_site_in_the_perfect_film": "Ga3", "atoms_within_4_Å_of_the_defect_or_described_below,_by_their_numbers_in_this_cell,_xyz_in_Å": "the vacant site: 0.77 -0.32 0.78; H 179: 0.00 0.00 0.00; Ga 54: -1.29 0.70 0.45; Ga 31: 1.27 -0.68 2.22; In 5: 2.34 1.26 0.56; O 157: -0.25 -1.34 -1.78; O 108: -0.29 -1.88 2.17; O 171: -0.85 1.53 2.04; O 113: -2.61 -0.62 0.15; O 123: 0.81 2.60 -0.11; O 129: -1.86 1.88 -0.99; Ga 57: -1.92 -1.80 -1.13; Ga 69: 1.33 -2.21 -1.32; O 130: 1.31 -3.12 0.31; O 150: 2.79 -1.11 -1.17; Ga 50: -0.19 2.65 -1.59; O 98: 0.47 -0.07 3.94; O 105: 2.76 -1.53 3.01; Ga 27: -0.60 -3.41 1.19; O 119: 0.34 1.66 -3.05; O 142: 2.02 2.63 2.28; In 4: -0.18 -0.28 -3.66; O 121: -1.41 -3.48 -0.50; Ga 30: 4.30 -0.96 2.14; O 72: 4.42 0.76 1.42; In 13: -1.26 -1.29 3.93; O 95: 3.09 1.80 -1.50; In 16: 0.04 3.51 1.68; Ga 41: -0.52 1.71 3.86", "about_this_form": ["Its H is bonded as at charge +1, and metals nearby trap the two further electrons. Except in Ga-rich films with no In, such forms nearly always lie over their site's form at +1 in HSE06, even with the Fermi level at the conduction edge."], "atoms": [{"line": "O 1s of atom 123", "is": "the most changed O within 4 Å", "neighbours_(and_how_many_O_each_metal_has)": "Ga at 1.78 Å (4 O), In at 2.14 Å (4 O), In at 2.16 Å (6 O)", "from_the_defect_Å": 2.72, "in_the_perfect_film": "Ga at 1.82 Å (4 O), In at 2.17 Å (5 O), Ga at 2.17 Å (5 O), In at 2.29 Å (6 O)", "moved_from_there_Å": 0.4, "initial-state_shift_in_r²SCAN_eV": -0.75, "of_which_the_change_from_the_perfect_film_eV": -0.71, "shift_with_the_hole_eV": {"r²SCAN": -0.93, "LAK": -0.96, "HSE06": -0.97}}, {"line": "Ga 2p of atom 54", "is": "the nearest metal to an H on metal", "neighbours": "O at 1.84, 1.90 and 1.94 Å; H at 1.53 Å; nearest metal Ga at 3.02 Å", "from_the_defect_Å": 1.53, "in_the_perfect_film": "O at 1.84, 1.94, 1.97, 1.98 and 2.17 Å; nearest metal Ga at 2.92 Å", "moved_from_there_Å": 0.46, "initial-state_shift_in_r²SCAN_eV": -0.13, "of_which_the_change_from_the_perfect_film_eV": -0.51, "shift_with_the_hole_eV": {"r²SCAN": -0.35, "LAK": -0.35, "HSE06": -0.37}}, {"line": "Ga 2p of atom 31", "is": "a metal with a share of the trapped electrons", "neighbours": "O at 1.88, 1.96 and 2.00 Å; nearest metal In at 2.77 Å", "from_the_defect_Å": 1.57, "in_the_perfect_film": "O at 1.80, 1.85, 1.86 and 1.90 Å; nearest metal In at 2.97 Å", "moved_from_there_Å": 0.53, "s_electrons_gained_in_r²SCAN": 0.12, "initial-state_shift_in_r²SCAN_eV": -0.05, "of_which_the_change_from_the_perfect_film_eV": -0.12, "shift_with_the_hole_eV": {"r²SCAN": -0.66, "LAK": -0.69, "HSE06": -0.66}}, {"line": "In 3d of atom 5", "is": "a metal with a share of the trapped electrons", "neighbours": "O at 2.14, 2.23, 2.25 and 2.30 Å; nearest metal Ga at 2.77 Å", "from_the_defect_Å": 2.23, "in_the_perfect_film": "O at 2.11, 2.12, 2.17, 2.21 and 2.31 Å; nearest metal Ga at 3.06 Å", "moved_from_there_Å": 0.84, "s_electrons_gained_in_r²SCAN": 0.09, "initial-state_shift_in_r²SCAN_eV": 0.02, "of_which_the_change_from_the_perfect_film_eV": -0.51, "shift_with_the_hole_eV": {"r²SCAN": -0.5, "LAK": -0.52, "HSE06": -0.56}}], "other_atoms_within_4_Å": {"columns": "the atom (and its neighbours), its distance from the defect in Å, its initial-state shift in r²SCAN, and the change in that from the perfect film, in eV", "rows": ["O 157 (InGa2) 2.24 -0.05 -0.39", "O 108 (InGa2) 2.34 0.26 -0.02", "O 171 (InGa2) 2.69 -0.48 -0.02", "O 113 (Ga3) 2.69 0.37 -0.02", "O 129 (Ga3) 2.82 0.29 0.11", "Ga 57 (4 O) 2.87 0.05 -0.09", "Ga 69 (4 O) 2.88 0.00 -0.01", "O 130 (Ga3) 2.89 -0.01 -0.08", "O 150 (In2Ga) 2.92 -0.30 -0.12", "Ga 50 (4 O) 3.09 -0.37 -0.19", "O 98 (In2Ga2) 3.18 0.15 -0.18", "O 105 (InGa2) 3.22 -0.22 -0.37", "Ga 27 (5 O) 3.41 0.02 -0.05", "O 119 (InGa2) 3.49 0.06 0.04", "O 142 (In3) 3.53 -0.67 -0.57", "In 4 (6 O) 3.68 -0.60 -0.01", "O 121 (Ga3) 3.78 0.20 -0.20", "Ga 30 (4 O) 3.84 -0.31 -0.23", "O 72 (InGa2) 3.85 0.09 -0.51", "In 13 (5 O) 3.87 0.29 0.06", "O 95 (In2Ga) 3.88 -0.42 -0.26", "In 16 (6 O) 3.90 -0.71 -0.38", "Ga 41 (5 O) 3.90 -0.16 -0.03"]}, "initial-state_shifts_in_r²SCAN_of_the_cell's_107_O": {"mean_change_from_the_perfect_film_of_the_15_within_4_Å_eV": -0.22, "greatest_eV": {"here": 0.83, "at_the_same_sites_in_the_perfect_film": 0.97}, "number_over_+0.8_eV": {"here": 1, "at_the_same_sites_in_the_perfect_film": 2}}, "rough_addition_to_the_shifts_beside_the_defect_if_it_were_alone,_with_no_background_or_free_carriers,_as_a_point_charge_in_the_film's_calculated_static_permittivity_eV": -0.2, "mean_seconds_for_one_hole_on_16_vCPUs,_with_the_last_two_starting_from_r²SCAN's_orbitals": {"the start in PBEsol": 287, "r²SCAN": 431, "LAK": 546, "HSE06": 3048}, "run_times": ["r²SCAN ground state, with core levels and field gradients, in VASP, 2 runs (180 atoms): 707 to 742 s each on 16 vCPUs (Intel Xeon).", "single points with a core hole in r²SCAN, then LAK, then HSE06, in VASP, 4 runs (180 atoms): 3,637 to 5,691 s each on 16 vCPUs (AMD EPYC, Intel Xeon).", "LAK ground state, with core levels and field gradients, in VASP (180 atoms): 1,184 s on 16 vCPUs (Intel Xeon).", "HSE06 ground state, with core levels and field gradients, in VASP (180 atoms): 2,663 s on 16 vCPUs (AMD EPYC)."]}